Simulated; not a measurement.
{"formula": "TeSeO4", "space_group": "Cc", "property": "point defect", "of": {"defect": "N on O's site", "site": ["O", "4a", 0.1881, 0.3902, 0.1809]}, "method": {"name": "r²SCAN supercell at one k-point, searched from several starting structures in PBEsol, corrected for its size, and set against HSE06's band edges", "program": "VASP 6.6.1, with our DFT code for the band edges and the permittivity, and pydefect 0.10.1 for the correction", "known_error": "Twenty-four acceptors' levels were 0.26 eV from measured ones on average, and mostly too deep; formation energies were 0.5 eV off for Schottky and Frenkel pairs, nearly all in halides, and a like calculation of neutral oxygen vacancies was 0.8 eV off."}, "notes": ["N₂ and O₂ are taken as no richer than at 1000 K and 1 bar, and all else is at 0 K.", "The remaining notes are on the crystal's structure and ground state.", "The gap in r²SCAN is typically 20 to 30% too narrow, by our tests.", "With spin–orbit coupling a gap in r²SCAN is usually too narrow, so it needn't be nearer the real one than the gap without."], "caution": "Some of these results are doubtful; see the notes after them.", "values": {"host_band_gap_eV": 4.19, "stable_charges": [1, -1], "further_charges_may_be_stable": true, "transition_levels": [{"charges": "+1/-1", "above_valence_band_eV": 0.96, "below_conduction_band_eV": 3.23}], "formation_energy_with_fermi_level_at_valence_band_top_eV": {"+1": 3.17, "0": 4.2, "-1": 5.09}, "formation_energy_with_fermi_level_in_mid_gap_eV": 3.0, "growth_for_these_energies": {"favours_the_defect": "most", "chemical_potentials_from_elements_at_0_K_eV": {"N": -1.03, "O": -1.11}, "in_equilibrium_with": ["N₂ gas at 1000 K and 1 bar", "elemental Se", "solid Te₃SeO₈ from the Materials Project"]}, "capture_of_a_carrier": {"charge_before": 0, "captures": "electron", "zero_phonon_line_eV": 3.3, "relaxation_energy_eV": 1.03, "mean_phonon_energy_meV": 50, "huang_rhys_factor": 20.5, "classical_barrier_to_nonradiative_capture_eV": 1.25, "emission_peak_if_radiative_eV": 2.27, "emission_width_at_300_K_eV": 0.62}}, "structure": {"cell": {"a": 8.078, "b": 12.558, "c": 4.462, "beta": 123.4}, "sites": [["Te", "4a", 0, 0.1107, 0], ["Se", "4a", 0.0014, 0.3777, 0.2583], ["O", "4a", 0.1881, 0.3902, 0.1809], ["O", "4a", 0.3146, 0.1068, 0.3123], ["O", "4a", 0.498, 0.4528, 0.885], ["O", "4a", 0.4988, 0.2544, 0.8238]], "relaxed_in": "r²SCAN", "starting_structure": "a measured one from the Crystallography Open Database"}, "ground_state": {"method": "r²SCAN", "program": "our DFT code", "energy_above_hull_meV_per_atom": 0, "magnetic_order": "none"}, "notes_on_the_results": {"notes": ["Charges from +1 to −1 were calculated, in a supercell of 60 atoms whose images lie 9.8 Å apart. There, at one mean-value k-point, away from Γ, VASP relaxed nine defect structures with PBEsol, and then, with r²SCAN, the best at each charge that the defect held. A relaxation stops, often at its first step in the second functional, once it is predicted to gain under 4 meV more in the first or 8 meV in the second, and that gain is counted. One that runs out of steps may have up to 50 meV left. The size correction (after Kumagai and Oba) uses a static permittivity taken as 7 to 165 by axis. In our DFT code's perturbation theory with r²SCAN a polar vibration is too near zero in frequency to fix the permittivity, and that vibration is taken as real and very soft. Of three sites it is on the one that is lowest at a charge of −1, by 0.10 and 0.10 eV in PBEsol. Its other charges were started only there, and on another site its levels may differ. Of the eight sites that O has, only three were calculated.", "Aligned by the mean electrostatic potential, HSE06's valence-band top lies 0.49 eV below r²SCAN's, and its conduction-band bottom 0.32 eV above r²SCAN's, whose gap is 3.39 eV with the supercell's settings. These values leave out spin–orbit coupling, which narrows the ground state's gap by 0.13 eV. Unless it is said below, a deep level stays put while those edges move, so its depth changes by that edge's shift.", "The level (+1/−1) takes more than one electron at once, but there the charge 0 lies 0.06 eV higher, so near that a negative U isn't shown.", "At a charge of −1, it has 1 Se at 1.72 Å and 1 Te at 1.96 Å, where O had 1 Se at 1.73 Å and 1 Te at 2.10 Å. At a charge of +1, it has 1 Se at 1.84 Å and 1 Te at 1.96 Å, where O had 1 Se at 1.73 Å and 1 Te at 2.10 Å, and lies 0.5 Å off the site.", "At a charge of 0 the defect can capture an electron from the conduction-band bottom, which frees 3.30 eV. The atoms then move, by 3.6 amu^½ Å in mass-weighted distance, and give 1.03 eV to phonons, so the emission peaks at 2.27 eV. Of that relaxation, 0.39 eV is the correction for the cell's size, mostly for the ions' polarisation beyond it. The motion and its forces are only those within the cell. By the forces that set off that motion, the phonons' mean energy is 50 meV, and so the Huang–Rhys factor is 21. That makes the band 0.54 eV wide at half its height in the cold, and 0.62 eV at 300 K. The two states' parabolas cross 1.2 eV up, which is the classical barrier to capture without light. Any error in HSE06's gap passes into these energies. This capture is at the level (0/−1), 0.89 eV above the valence-band top and 3.30 eV below the conduction-band bottom. That isn't among the levels above, since the state at a charge of 0 misses being stable by 0.06 eV where it comes nearest. In that state, with one unpaired electron and 70% of the atoms' spin on one N, it has 1 Se at 1.79 Å and 1 Te at 2.09 Å, where O had 1 Se at 1.73 Å and 1 Te at 2.10 Å, and lies 0.3 Å off the site. Stiff modes rule the phonons' mean energy, so the Huang–Rhys factor is a lower bound. The electron is taken from its band's edge, though by this method it first traps itself in this crystal, by 0.74 eV, which would lower the zero-phonon line by as much. In our tests in GaN, this method's emission peaks were 0.15 to 0.9 eV too low.", "Only the nearest neighbours are listed, so longer bonds may be left out. HSE06 often makes so wide a gap too narrow, by a few tenths of an eV or, in the widest, by over 2 eV, so levels may lie further from one edge or both than is given, and one just inside the true gap may be missed. The edges' error also passes into the formation energies of charged states, and of those with a shallow or localised carrier.", "The remaining notes are on the crystal's structure and ground state.", "The crystal's structure is within 0.1 Å of space group Ima2.", "The crystal's relaxation began in space group P1 with 12 atoms in the primitive cell, and ended within 0.03 Å of the higher symmetry of space group Cc."]}, "run_times": {"this_property": ["Our DFT code, r²SCAN single point (12 atoms, 45 k-points): 9 s on 4 vCPUs (AMD EPYC).", "Our DFT code, r²SCAN single point (12 atoms, 210 k-points): 10 s on 16 vCPUs (AMD EPYC).", "Our DFT code, HSE06 single point with band energies (12 atoms, 45 k-points, bands at 6 k-points): 77 s on 16 vCPUs (AMD EPYC).", "Our DFT code, r²SCAN single point with band energies (12 atoms, 112 k-points, bands at 4 k-points): 23 s on 4 vCPUs (AMD EPYC).", "Our DFT code, r²SCAN DFPT Γ-point phonons, permittivity and Born charges with their ground state (12 atoms, 45 k-points, 256-point k-mesh for the density and further k-points of its own for the field's response): 62 s on 16 vCPUs (AMD EPYC).", "Our DFT code, r²SCAN DFPT Γ-point phonons with their ground state (12 atoms, 200 k-points): 77 s on 16 vCPUs (AMD EPYC).", "pydefect, finite-size charge corrections, 10 runs: 2 to 3 s each on 4 vCPUs (AMD EPYC), summing to 29 s.", "Its runs, timed or not, include those on the perfect crystal, and any on an element, but not those behind its hull of competing phases."]}}